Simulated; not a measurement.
{"formula": "Ca4In3Ge", "space_group": "P4/mmm", "property": "electric field gradients and quadrupole couplings", "method": {"name": "r²SCAN", "program": "dft", "known_error": "In our tests on 74 crystals, 83 quadrupole couplings of various elements lay typically 10% from the measured ones, and within 25% four times in five, though small ones can be far off."}, "notes": ["The gradients are for atoms at rest. Vzz is the tensor's principal value of largest size. A coupling is the size of eQVzz/h, for the isotope's tabulated quadrupole moment Q (Stone, IAEA, INDC(NDS)-0833, 2021). A site's number counts its element's sites in the structure's order.", "Spin–orbit coupling is left out, which can move the gradients at and beside In. In our tests it moved some heavy elements' by next to nothing, and Bi's in Bi₂Se₃ by over half."], "caution": "Some of these results are doubtful; see the notes after them.", "values": {"sites": {"Ca1": {"Vzz_1e21_V_per_m2": null}, "Ca2": {"Vzz_1e21_V_per_m2": 0.16, "asymmetry": 0.0, "isotope": "43Ca", "quadrupole_coupling_size_MHz": 0.154, "highest_NQR_line_MHz": 0.033}, "In1": {"Vzz_1e21_V_per_m2": -1.51, "asymmetry": 0.0, "Vzz_axis": "along c", "isotope": "115In", "quadrupole_coupling_size_MHz": 28.2, "highest_NQR_line_MHz": 4.71}, "In2": {"Vzz_1e21_V_per_m2": 1.3, "asymmetry": 0.0, "Vzz_axis": "along c", "isotope": "115In", "quadrupole_coupling_size_MHz": 24.2, "highest_NQR_line_MHz": 4.04}, "Ge": {"Vzz_1e21_V_per_m2": null}}}, "structure": {"cell": {"a": 3.759, "c": 15.362}, "sites": [["Ca", "2g", 0, 0, 0.1277], ["Ca", "2g", 0, 0, 0.3884], ["In", "1c", 0.5, 0.5, 0], ["In", "2h", 0.5, 0.5, 0.2552], ["Ge", "1d", 0.5, 0.5, 0.5]], "relaxed_in": "r²SCAN", "starting_structure": "a calculated one from the Alexandria database"}, "ground_state": {"method": "r²SCAN", "program": "dft", "energy_above_hull_meV_per_atom": 74, "magnetic_order": "none"}, "notes_on_the_results": {"notes": ["In 10²¹ V/m², Vzz comes out as +0.04 (asymmetry 0.00) at Ca1 and +0.22 (asymmetry 0.00) at Ge. That isn't given as a value, since it changes much with the k-points.", "At In1, a coarser mesh of k-points changes the gradient by 5%.", "At In2, a coarser mesh of k-points changes the gradient by 19%.", "By Löwdin's projections, In1's p orbital along the axis of Vzz holds 0.81 electrons, and the two across it 0.78 each on average; In2's p orbital along the axis of Vzz holds 0.77 electrons, and the two across it 0.77 each on average. These counts move charge from anions to cations, so they compare only between sites with like neighbours, and to about 0.03 electron. In our tests an imbalance of under 0.2 electron followed the gradient poorly.", "At Ca2, a coarser mesh of k-points may change the gradient by up to a quarter, or by 0.04 × 10²¹ V/m² where it is small."]}, "run_times": {"this_property": ["r²SCAN single point with electric field gradients (8 atoms, 1,936 k-points): 7 s on 16 vCPUs (AMD EPYC).", "r²SCAN single point with electric field gradients (8 atoms, 864 k-points): 22 s on 4 vCPUs (Intel Xeon).", "r²SCAN single point (8 atoms, 392 k-points): 26 s on 4 vCPUs (Intel Xeon).", "Together these used 5.1 vCPU-minutes."]}}